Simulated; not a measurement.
{"formula": "Rh2Zn6Ga", "space_group": "C2/m", "property": "Bader charges", "method": {"name": "r²SCAN, with Bader's analysis of the density", "program": "our DFT code", "known_error": "In our tests on over 100 crystals, our DFT code's and VASP's mean charges of an element differed by 0.01 e in the median, and by about 0.3 e at most, in perchlorates, where our DFT code's match a calculation with all the electrons."}, "notes": ["Sites are numbered by element in the order of the structure's list, and are given only where an element's atoms differ by 0.05 e or more.", "A Bader charge is not an oxidation state: in a salt it's usually smaller, and in an alloy it also counts how the atoms share the space.", "Our own script averages the atoms' charges, and gives any maximum of the density on a bond between two like atoms of a non-metal or metalloid to those atoms.", "Electrons between the atoms, as in an electride, count as an atom's unless the density has a maximum there."], "structure": {"cell": {"a": 11.933, "b": 3.726, "c": 5.909, "beta": 109.67}, "sites": [["Rh", "4i", 0.4476, 0, 0.7002], ["Zn", "4i", 0.1053, 0, 0.648], ["Zn", "4i", 0.2279, 0, 0.3423], ["Zn", "4i", 0.3275, 0, 0.0017], ["Ga", "2a", 0, 0, 0]], "relaxed_in": "r²SCAN", "starting_structure": "a calculated one from the Alexandria database"}, "values": {"mean_charges_e": {"Rh": -0.7, "Zn": 0.16, "Ga": 0.43}, "charges_of_unlike_sites_e": {"Zn1": 0.26, "Zn2": 0.17, "Zn3": 0.06}, "mean_basin_volumes_Å3": {"Rh": 17.5, "Zn": 12.8, "Ga": 12.2}}, "ground_state": {"method": "r²SCAN", "program": "our DFT code", "energy_above_hull_meV_per_atom": 51, "magnetic_order": "none"}, "run_times": {"this_property": ["Our DFT code, r²SCAN single point with Bader charges (9 atoms, 784 k-points): 15 s on 16 vCPUs (AMD EPYC)."]}}